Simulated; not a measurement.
{"formula": "Cs2LiAg3F12", "space_group": "R-3", "property": "band gap", "method": {"name": "HSE06, without phonons or spin–orbit coupling, but for the values that name the coupling", "program": "dft", "known_error": "In our one test on a compound with trivalent Cu, Ag or Au, the mixed-valent AgO, HSE06's gap was a few tenths of an eV narrower than the measured one, though it often overstates other metals' gaps between d levels."}, "notes": ["If this gap lies between the filled and the empty d levels of Ag, excitations within that shell can absorb light far below it.", "HSE06's band edges were sought on its k-mesh, at points where the ground state's bands lie at or near their edges, and where its own levels pointed to a narrower gap. So a place that symmetry doesn't fix is usually taken from those bands, and is only rough.", "Coordinates of k are in the reciprocal axes of the conventional cell."], "values": {"band_gap_eV": 3.62, "gap_type": "indirect", "valence_top_at": "Γ", "conduction_bottom_at": "near k = (0.68, −0.4, 0.07)", "least_direct_gap_eV": 3.66, "least_direct_gap_at": "Γ", "band_gap_with_spin_orbit_eV": 3.61}, "structure": {"cell": {"a": 7.825, "c": 16.87}, "sites": [["Cs", "6c", 0, 0, 0.3684], ["Li", "3a", 0, 0, 0], ["Ag", "9d", 0.5, 0, 0.5], ["F", "18f", 0.0278, 0.2267, 0.9318], ["F", "18f", 0.0671, 0.5872, 0.8888]], "relaxed_in": "r²SCAN", "starting_structure": "a guess, made by putting other elements into another crystal's structure, and relaxing or resizing it with learned potentials"}, "ground_state": {"method": "r²SCAN", "program": "dft", "energy_above_hull_meV_per_atom": 0, "band_gap_eV": 1.99, "magnetic_order": "none"}, "notes_on_the_results": {"notes": ["The gap with spin–orbit coupling is HSE06's, less the 0.01 eV that the coupling takes from the gap in r²SCAN on this structure.", "In hindsight, the test on AgO probably shows no error of HSE06's."]}, "run_times": {"this_property": ["HSE06 single point with band energies (18 atoms, 50 k-points, bands at 3 k-points): 37 s on 16 vCPUs (AMD EPYC).", "r²SCAN+SOC single point with band energies (18 atoms, 50 k-points, with a search for the band edges over many further k-points): 11 s on 16 vCPUs (AMD EPYC).", "Together these used 13 vCPU-minutes.", "Of these, the runs added for a study of the band edges with spin–orbit coupling (methods run: r²SCAN+SOC) used 2.9 vCPU-minutes.", "A calculation may also rest on runs that weren't added for it."]}}